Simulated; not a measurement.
{"formula": "BaNi2In2", "space_group": "C2/m", "property": "relaxed structure and formation energy", "method": {"name": "r²SCAN", "program": "dft", "known_error": "On alloys and other crystals with few anions or none in our tests, it missed measured formation enthalpies by 0.05 eV per atom and volumes by 1.5% on average. Its competing phases and elements may have used any of our builds. Put on one zero, their energies agreed within 0.13 meV per atom in nine of ten, but about one magnetic run in fifty ended in another state."}, "notes": ["A learned potential took the relaxation's first steps, and DFT finished it. No distortion of lower symmetry was looked for, except any that an order of spins or orbitals brings, so the crystal may be unstable against one.", "The hull is built from a list of measured and predicted phases of these elements, in the same method. Most of those were relaxed by a learned potential and then loosely by DFT, which in a few left the potential's cell as it was.", "In our tests the cohesive energies of 22 transition metals missed by 0.4 eV per atom on average, and a compound carries its elements' errors in proportion.", "The states at the Fermi level are averaged over about 0.1 eV.", "The formation energy is relative to bcc Ba, ferromagnetic fcc Ni and tetragonal In."], "structure": {"cell": {"a": 10.989, "b": 4.278, "c": 4.99, "beta": 103.99}, "sites": [["Ba", "2a", 0, 0, 0], ["Ni", "4i", 0.2552, 0, 0.8743], ["In", "4i", 0.3375, 0, 0.4139]], "relaxed_in": "r²SCAN", "before_relaxation": {"source": "a calculated one from the Alexandria database", "space_group": "C2/m", "cell": {"a": 11.179, "b": 4.318, "c": 5.033, "beta": 104.66}, "sites": [["Ba", "2a", 0, 0, 0], ["Ni", "4i", 0.257, 0, 0.8727], ["In", "4i", 0.3396, 0, 0.415]]}}, "values": {"formation_energy_eV_per_atom": -0.286, "energy_above_hull_meV_per_atom": 107, "cohesive_energy_eV_per_atom": 3.51, "band_gap_eV": 0.0, "states_at_fermi_level_per_eV_per_atom": 0.61, "unenhanced_sommerfeld_coefficient_mJ_per_K2_per_mol_of_atoms": 1.43, "density_g_per_cm3": 7.07, "volume_Å3_per_atom": 22.77, "magnetic_order": "none", "dimensions_of_bonding": 3, "is_polar": false, "nearest_neighbours_Å": {"Ni–Ni": 2.5, "Ni–In": 2.62, "Ba–Ni": 3.02}, "neighbours": {"Ba": "6 Ni (2 at 3.02 and 4 at 3.37 Å) and 10 In (4 at 3.71, 4 at 3.72 and 2 at 3.78 Å)", "Ni": "2 Ni at 2.50 Å, 4 In (1 at 2.62, 2 at 2.64 and 1 at 2.67 Å) and 3 Ba (1 at 3.02 and 2 at 3.37 Å)", "In": "4 Ni (1 at 2.62, 2 at 2.64 and 1 at 2.67 Å), 3 In (2 at 3.13 and 1 at 3.47 Å) and 5 Ba (2 at 3.71, 2 at 3.72 and 1 at 3.78 Å)"}, "lowest_mixture_of_other_formulas": [{"formula": "BaIn2", "space_group": "Imma", "share_of_atoms": 0.6, "formation_energy_eV_per_atom": -0.655, "structure_is_from": "the Materials Project"}, {"formula": "Ni", "share_of_atoms": 0.4}], "energy_above_that_mixture_meV_per_atom": 107}, "notes_on_the_results": {"notes": ["Another structure of this formula, one built by analogy with a form of BaPt₂In₂, in space group I4/mmm, lies 126 meV per atom above the crystal.", "No lower state came from starting with parallel or opposed spins."]}, "run_times": {"relaxation_and_ground_state": ["The learned potential PET-OMat, first guess at the structure, which DFT may not use (5 atoms): 7 s on 4 vCPUs (Intel Xeon).", "r²SCAN single point, 10 runs (5 atoms): from 10 s (100 k-points, spin-polarised) to 29 s (864 k-points) on 4 vCPUs (AMD EPYC), summing to 2.5 min.", "r²SCAN single point, 4 runs (10 atoms, spin-polarised, light settings): from 9 s (180 k-points) to 12 s (168 k-points) on 16 vCPUs (AMD EPYC), summing to 42 s.", "r²SCAN relaxation, 2 runs (5 atoms): 15 s (360 k-points, 7 steps) and 16 s (864 k-points, 5 steps) on 16 vCPUs (AMD EPYC).", "r²SCAN single point with band energies (5 atoms, 420 k-points, bands at 506 k-points): 11 s on 16 vCPUs (AMD EPYC).", "Together these used 33 vCPU-minutes."]}}